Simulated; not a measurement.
{"formula": "MnGa2AlS6", "space_group": "C2/c", "property": "effective masses", "method": {"name": "r²SCAN without spin–orbit coupling or phonons, as the bare bands' conductivity masses, averaged over each edge's carriers at 300 K", "program": "The DFT code and BoltzTraP2 26.3.1", "known_error": "We have no test on magnets, whose masses depend strongly on the functional."}, "notes": ["A carrier's mass is the harmonic mean over directions.", "The distance to the next band is the least at one k-point, among the states within 0.1 eV of the edge.", "The moments are held in their order, which a real crystal may have lost at 300 K. Another order, even of nearly the same energy, can halve or double a heavy mass.", "The remaining notes are on the crystal's structure and ground state.", "r²SCAN can choose the wrong magnetic order, or give one to a crystal that really has none."], "caution": "Some of these results are doubtful; see the notes after them.", "values": {"electron_mass_mₑ": 1.2, "electron_masses_by_direction_mₑ": {"along b": 0.62, "at 15° from a": 1.4, "at 15° from the normal to the ab plane": 3.7}, "electron_density_of_states_mass_mₑ": 1.7, "effective_density_of_conduction_states_at_300_K_per_cm3": 5.5e+19, "distance_to_the_next_conduction_band_of_its_spin_eV": 0.17, "hole_mass_mₑ": 2.3, "hole_masses_by_direction_mₑ": {"at 6° from [101]": 1.1, "along b": 5.2, "at 26° from [10−1]": 6.2}, "hole_density_of_states_mass_mₑ": 2.4, "effective_density_of_valence_states_at_300_K_per_cm3": 9.4e+19, "distance_to_the_next_valence_band_of_its_spin_eV": 0.07}, "structure": {"cell": {"a": 11.513, "b": 10.565, "c": 6.351, "beta": 97.59}, "sites": [["Mn", "4e", 0, 0.0895, 0.25], ["Ga", "8f", 0.1827, 0.4074, 0.2937], ["Al", "4e", 0, 0.7428, 0.25], ["S", "8f", 0.1138, 0.0858, 0.6346], ["S", "8f", 0.1185, 0.2364, 0.098], ["S", "8f", 0.1281, 0.4089, 0.6247]], "relaxed_in": "r²SCAN", "starting_structure": "a calculated one from the Alexandria database"}, "ground_state": {"method": "r²SCAN", "program": "dft", "energy_above_hull_meV_per_atom": 66, "magnetic_order": "antiferromagnetic"}, "notes_on_the_results": {"notes": ["The gap of these bands, 0.34 eV, is well under HSE06's, 0.90, but HSE06 can overstate the gaps of such compounds, so either may be the nearer.", "The real crystal may be a metal, without these band edges.", "The magnetic cell is twice as large as the crystal's primitive cell. That folds the bands, so the next band can be the same one, brought from another wavevector.", "The remaining notes are on the crystal's structure and ground state.", "Without a U, the gap in r²SCAN of a compound with moments on an open d shell can be several times too narrow."]}, "run_times": {"this_property": ["r²SCAN single point with band energies, 6 runs (40 atoms, 120 k-points, spin-polarised): from 78 s (bands at 26 k-points) to 3.5 min (bands at 320 k-points) on 16 vCPUs (AMD EPYC), summing to 16 min.", "BoltzTraP2, band interpolation and Boltzmann transport (40 atoms, 12 bands, 566 irreducible k-points): 14 s on 4 vCPUs (AMD EPYC).", "Together these used 4.2 vCPU-hours."]}}